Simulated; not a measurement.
{"formula": "TbH2I", "space_group": "R-3m", "property": "band gap", "method": {"name": "HSE06, without phonons or spin–orbit coupling, but for the values that name the coupling", "program": "our DFT code", "known_error": "In our tests on six semiconductors with 4f electrons in the core, HSE06's gap was narrower than the measured one, mostly an edge of absorption, by 0.35 eV on average and by up to 0.6."}, "notes": ["HSE06's band edges were sought on its k-mesh, at points where the ground state's bands lie at or near their edges, and where its own levels pointed to a narrower gap. So a place that symmetry doesn't fix is usually taken from those bands, and is only rough.", "Real 4f levels can lie within the gap, and absorb light below it.", "Coordinates of k are in the reciprocal axes of the conventional cell.", "The remaining notes are on the crystal's structure and ground state.", "Tb is calculated as trivalent, with its 4f electrons held in the core, so their moment and levels are left out. Its PAW file is pslibrary's, regenerated with an added f projector that was set by agreement with VASP.", "The ground state's values with spin–orbit coupling are our DFT code's without it, plus the changes that VASP finds in r²SCAN, since our DFT code can't add it with our PAW files that hold 4f electrons in the core."], "structure": {"cell": {"a": 3.856, "c": 33.112}, "sites": [["Tb", "6c", 0, 0, 0.1188], ["H", "6c", 0, 0, 0.1861], ["H", "6c", 0, 0, 0.4569], ["I", "6c", 0, 0, 0.2798]], "relaxed_in": "r²SCAN+rVV10", "starting_structure": "a calculated one, made by putting other elements into a structure from the Materials Project or the Crystallography Open Database and relaxing it with the learned potential PET-OMat"}, "values": {"band_gap_eV": 2.27, "gap_type": "indirect", "valence_top_at": "Γ", "conduction_bottom_at": "near k = (0.31, 0.33, 1.27)", "least_direct_gap_eV": 2.66, "least_direct_gap_at": "Γ", "band_gap_with_spin_orbit_eV": 2.25, "least_direct_gap_with_spin_orbit_eV": 2.59}, "ground_state": {"method": "r²SCAN+rVV10", "program": "our DFT code", "energy_above_hull_meV_per_atom": 0, "band_gap_eV": 1.88, "band_gap_with_spin_orbit_eV": 1.86, "magnetic_order_without_4f_moments": "none"}, "notes_on_the_results": {"notes": ["The gap with spin–orbit coupling is HSE06's, less the 0.02 eV that the coupling takes from the gap in VASP's r²SCAN on this structure. That is only an estimate. The least direct gap with it is estimated in the same way. The coupling can't be added in our DFT code, since our PAW files with 4f electrons in the core are only scalar-relativistic."]}, "run_times": {"this_property": ["Our DFT code, HSE06 single point with band energies (8 atoms, 100 k-points, bands at 2 k-points): 48 s on 16 vCPUs (Intel Xeon)."]}}